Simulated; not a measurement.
{"formula": "Ni3S4", "space_group": "Fd-3m", "property": "relaxed structure and ground state", "method": {"name": "HSEsol", "program": "dft", "in_general": "The crystal is relaxed with density functional theory in a plane-wave PAW code, using HSEsol, a hybrid of PBEsol with a quarter of exact exchange at short range, with spin. DFT starts from a learned potential's guess (PET-MAD or PET-OMat) where that lies near the starting structure, and from the starting structure too where the guess goes far. A few collinear magnetic orders are tried wherever a moment survives, and the relaxation keeps the starting symmetry unless such an order lowers it. All this is at 0 K, for perfectly ordered crystals, without zero-point energy, spin–orbit coupling, a Hubbard U or long-range dispersion forces. Here r²SCAN relaxes each crystal first and searches its magnetic orders. HSEsol then relaxes it again on a coarser k-mesh, and its energy is corrected to the usual mesh by the change that r²SCAN shows between the two. In HSE06, where we tested it, that leaves an error of about 2 meV per atom in an insulator, and up to 20 in a metal. Where both functionals give a crystal no moments and a gap of over 0.15 eV, and r²SCAN shows that the coarser mesh displaces its structure, that is corrected in the same way.", "caveats": ["Elemental Ni's magnetic order and energy are in doubt, since its d orbitals have several states. In our tests in HSE06, a ferromagnet of lower symmetry lay 0.05 eV per atom below the cubic one that was compared.", "HSEsol keeps HSE06's screening length, which HSE06's authors chose partly by its agreement with 13 solids' measured band gaps."]}, "notes": ["HSEsol began from r²SCAN's result, and ran on a coarser k-mesh. Its energy is corrected to the usual mesh by the change that r²SCAN shows between the two, which in a metal leaves it uncertain by 5 to 20 meV per atom.", "Elemental Ni's magnetic order and energy are in doubt, since its d orbitals have several states. In our tests in HSE06, a ferromagnet of lower symmetry lay 0.05 eV per atom below the cubic one that was compared."], "caution": "Some of these results are doubtful; see the notes after them.", "values": {"volume_Å3_per_atom": 15.1, "density_g_per_cm3": 4.78, "formation_energy_eV_per_atom": -0.526, "band_gap_eV": 0.0, "magnetic_order": "ferrimagnetic", "net_spin_moment_μB_per_formula_unit": 0.0, "largest_atomic_spin_moment_μB": 1.27}, "structure": {"origin_choice": 2, "cell": {"a": 9.456}, "sites": [["Ni", "8a", 0.125, 0.125, 0.125], ["Ni", "16d", 0.5, 0.5, 0.5], ["S", "32e", 0.2581, 0.2581, 0.2581]], "relaxed_in": "HSEsol", "starting_structure": "a measured one from the Crystallography Open Database", "before_relaxation": {"space_group": "Fd-3m", "origin_choice": 2, "cell": {"a": 9.457}, "sites": [["Ni", "8a", 0.125, 0.125, 0.125], ["Ni", "16d", 0.5, 0.5, 0.5], ["S", "32e", 0.26, 0.26, 0.26]]}}, "measured": ["Measured at an unlisted temperature: a = 9.457 Å (Arkiv for Mineralogi och Geologi 24, 1, 1947; COD 9009863). Cells that old were often given in kX units, and so may be 0.2% too short. The relaxed volume is the same. In the measured cell, the relaxed fractional coordinates put every atom within 0.04 Å of its measured place."], "notes_on_the_results": {"notes": ["Relaxed Ni₃S₄: space group Fd-3m, 14 atoms in the primitive cell, 15.10 Å³ per atom, 4.78 g/cm³", "Neighbours: Ni1 has 4 S at 2.18 Å [NiS₄ tetrahedron]. Ni2 has 6 S at 2.29 Å [NiS₆ octahedron, angles 86 to 94°]. S has 4 Ni (1 at 2.18 and 3 at 2.29 Å). The shortest Ni–Ni distance is 3.34 Å.", "Formation energy: −0.526 eV per atom, from ferromagnetic fcc Ni (space group Fm-3m) and orthorhombic S₈ (space group Fddd).", "Magnetism: ferrimagnetic, with no net moment. Spins are parallel out to 3.34 Å, and opposed in all of the Ni1–Ni2 pairs at 3.92 Å and in none of the Ni1–Ni1 pairs at 4.09 Å. The moments within atomic spheres, whose radii are about 0.4 of each atom's shortest bond and so grow with it, are Ni1 1.27, Ni2 −1.01, S 0.12 μB. This order is the lowest that a search in r²SCAN found from 11 collinear starts.", "r²SCAN had relaxed the crystal to 14.93 Å³ per atom.", "Band gap (HSEsol): none, so it is a metal. The run keeps the crystal's symmetry, so it would miss a gap that needs orbitals or charges to order."]}, "run_times": {"this_calculation": ["r²SCAN single point, 14 runs: from 7 s (14 atoms, 4×4×4 k-mesh, spin-polarised) to 85 s (28 atoms, 108 k-points, spin-polarised, light settings) on 4 vCPUs, summing to 3.9 min.", "r²SCAN single point (28 atoms, 108 k-points, spin-polarised, light settings): 4 s on one H100 GPU.", "r²SCAN relaxation (14 atoms, 6×6×6 k-mesh, spin-polarised, 5 steps): 27 s on 4 vCPUs (Intel Xeon 6975P-C).", "r²SCAN single point, 5 runs (14 atoms, 6×6×6 k-mesh, spin-polarised, light settings): 28 s to 6.9 min each on 4 vCPUs, summing to 14 min.", "r²SCAN single point (14 atoms, 6×6×6 k-mesh, spin-polarised, light settings): 18 s on 16 vCPUs (AMD EPYC).", "r²SCAN+U single point (14 atoms, 4×4×4 k-mesh, spin-polarised): 65 s on 4 vCPUs (AMD EPYC 9R45).", "r²SCAN+U single point (28 atoms, 108 k-points, spin-polarised, light settings): 2.2 min on one H100 GPU.", "r²SCAN+U search for the lowest filling of the orbitals, 2 runs (14 atoms, 16 k-points, spin-polarised, light settings): 32 s to 4.5 min each on 4 vCPUs (Intel Xeon Platinum 8375C).", "r²SCAN+U single point, 24 runs (14 atoms): from 5 s (6×6×6 k-mesh, light settings) to 2.9 min (6×6×6 k-mesh, spin-polarised, light settings) on 4 vCPUs, summing to 23 min.", "r²SCAN+U single point (28 atoms, 108 k-points, spin-polarised, light settings): 39 s on 16 vCPUs (AMD EPYC).", "r²SCAN+U single point, with its SCF unconverged (28 atoms, 108 k-points, spin-polarised, light settings): 39 min on 4 vCPUs (Intel Xeon 6975P-C).", "HSEsol single point, 4 runs (14 atoms, 4×4×4 k-mesh, spin-polarised): 2.6 to 6.2 min each on 16 vCPUs (AMD EPYC), summing to 16 min.", "PBEsol+U single point, 7 runs (14 atoms, 16 k-points, spin-polarised): 4 to 24 s each on 4 vCPUs, summing to 1.8 min.", "PBEsol+U search for the lowest filling of the orbitals (14 atoms, 16 k-points, spin-polarised, light settings): 5 s on 4 vCPUs (Intel Xeon 6975P-C).", "PBEsol+U single point (14 atoms, 16 k-points, spin-polarised): 2.5 min on 4 vCPUs (AMD EPYC 7571).", "HSEsol relaxation, 2 runs (14 atoms, 4×4×4 k-mesh, spin-polarised, 4 steps): 4.3 to 4.8 min each on 16 vCPUs (AMD EPYC).", "Together these used 13 vCPU-hours and 2.3 min of an H100."]}}